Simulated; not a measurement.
{"formula": "Hf3MnNi12", "space_group": "P4/mmm", "property": "relaxed structure and formation energy", "method": {"name": "r²SCAN", "program": "dft", "known_error": "On magnetic metals in our tests, it missed measured formation enthalpies by 0.08 eV per atom and volumes by 2% on average. Its competing phases and elements may have used any of our builds. Put on one zero, their energies agreed within 0.13 meV per atom in nine of ten, but about one magnetic run in fifty ended in another state."}, "notes": ["A learned potential took the relaxation's first steps, and DFT finished it. No distortion of lower symmetry was looked for, except any that an order of spins or orbitals brings, so the crystal may be unstable against one.", "The values with spin–orbit coupling rest on a further run, with no atom moved and the spins started along c. All the others leave it out.", "The hull is built from a list of measured and predicted phases of these elements, in the same method. Most of those were relaxed by a learned potential and then loosely by DFT, which in a few left the potential's cell as it was.", "In our tests the cohesive energies of 22 transition metals missed by 0.4 eV per atom on average, and a compound carries its elements' errors in proportion.", "The states at the Fermi level are averaged over about 0.1 eV.", "A label such as Hf1 counts that element's sites, in the structure's order.", "The formation energy is relative to hcp Hf, antiferromagnetic δ-Mn (lower in r²SCAN than its usual form) and ferromagnetic fcc Ni.", "Our list of phases has no other structure of this formula, so none was compared.", "r²SCAN can give a metal moments that are too large, or that the real one lacks, and can choose the wrong order."], "caution": "Some of these results are doubtful; see the notes after them.", "values": {"formation_energy_eV_per_atom": -0.394, "energy_above_hull_meV_per_atom": 33, "cohesive_energy_eV_per_atom": 5.28, "band_gap_eV": 0.0, "states_at_fermi_level_per_eV_per_atom": 0.28, "unenhanced_sommerfeld_coefficient_mJ_per_K2_per_mol_of_atoms": 0.66, "density_g_per_cm3": 10.96, "volume_Å3_per_atom": 12.27, "magnetic_order": "ferromagnetic", "kind_of_order_is_decided_in_this_method": false, "net_moment_μB_per_formula_unit": 5.52, "formation_energy_with_spin_orbit_eV_per_atom": -0.399, "band_gap_with_spin_orbit_eV": 0.0, "states_at_fermi_level_with_spin_orbit_per_eV_per_atom": 0.28, "dimensions_of_bonding": 3, "is_polar": false, "nearest_neighbours_Å": {"Mn–Ni": 2.51, "Ni–Ni": 2.51, "Hf–Ni": 2.59}, "neighbours": {"Hf1 and Hf2": "12 Ni at 2.59 to 2.63 Å [cuboctahedron]", "Mn": "12 Ni (8 at 2.51 and 4 at 2.59 Å) [cuboctahedron]", "Ni1, Ni3 and Ni4": "4 Hf at 2.59 to 2.63 Å and 8 Ni at 2.59 to 2.63 Å [cuboctahedron]", "Ni2": "8 Ni at 2.51 Å and 4 Mn at 2.59 Å [cuboctahedron]", "Ni5": "2 Mn at 2.51 Å, 8 Ni (2 at 2.51, 4 at 2.59 and 2 at 2.63 Å) and 2 Hf at 2.60 Å [cuboctahedron]"}, "shortest_distances_of_other_pairs_Å": {"Hf–Mn": 3.55, "Hf–Hf": 3.67, "Mn–Mn": 3.67}, "lowest_mixture_of_other_formulas": [{"formula": "HfNi3", "space_group": "P6_3/mmc", "share_of_atoms": 0.75, "formation_energy_eV_per_atom": -0.501}, {"formula": "MnNi3", "space_group": "Pm-3m", "share_of_atoms": 0.25, "formation_energy_eV_per_atom": -0.203, "structure_is_from": "the Materials Project"}], "energy_above_that_mixture_meV_per_atom": 33}, "structure": {"cell": {"a": 3.669, "c": 14.579}, "sites": [["Hf", "1a", 0, 0, 0], ["Hf", "2g", 0, 0, 0.2564], ["Mn", "1b", 0, 0, 0.5], ["Ni", "1c", 0.5, 0.5, 0], ["Ni", "1d", 0.5, 0.5, 0.5], ["Ni", "2h", 0.5, 0.5, 0.253], ["Ni", "4i", 0, 0.5, 0.127], ["Ni", "4i", 0, 0.5, 0.3823]], "relaxed_in": "r²SCAN", "before_relaxation": {"source": "a calculated one from the Alexandria database", "space_group": "P4/mmm", "cell": {"a": 3.694, "c": 14.734}, "sites": [["Hf", "1a", 0, 0, 0], ["Hf", "2g", 0, 0, 0.2572], ["Mn", "1b", 0, 0, 0.5], ["Ni", "1c", 0.5, 0.5, 0], ["Ni", "1d", 0.5, 0.5, 0.5], ["Ni", "2h", 0.5, 0.5, 0.2537], ["Ni", "4i", 0, 0.5, 0.1273], ["Ni", "4i", 0, 0.5, 0.3825]]}}, "notes_on_the_results": {"notes": ["The relaxed crystal is itself among the listed phases, one from Alexandria.", "The magnetic order is undecided, since the lowest states are too close to rank with confidence."]}, "run_times": {"relaxation_and_ground_state": ["The learned potential PET-OMat, first guess at the structure, which DFT may not use (16 atoms): 9 s on 4 vCPUs (AMD EPYC).", "r²SCAN single point, 3 runs (16 atoms, spin-polarised): from 22 s (50 k-points) to 54 s (256 k-points, light settings) on 4 vCPUs (AMD EPYC), summing to 1.9 min.", "r²SCAN single point, 9 runs (spin-polarised): from 31 s to 2.4 min (both of those: 32 atoms, 128 k-points, light settings) on 16 vCPUs, summing to 10 min.", "r²SCAN relaxation, 3 runs (spin-polarised): from 20 s (16 atoms, 196 k-points, 5 steps) to 2.1 min (32 atoms, 648 k-points, 4 steps) on 16 vCPUs (AMD EPYC), summing to 3.4 min.", "r²SCAN single point with band energies (16 atoms, 1,296 k-points, bands at 130 k-points, spin-polarised): 56 s on 16 vCPUs (AMD EPYC).", "r²SCAN single point with density of states (16 atoms, 98 k-points, 784-point k-mesh for the density of states, spin-polarised): 25 s on 16 vCPUs (AMD EPYC).", "r²SCAN+SOC single point with density of states (16 atoms, 98 k-points, 784-point k-mesh for the density of states): 58 s on 16 vCPUs (AMD EPYC).", "Together these used 4.4 vCPU-hours."]}}